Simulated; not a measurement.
{"formula": "CuNiPt2O6", "space_group": "Cmmm", "property": "relaxed structure and formation energy", "method": {"name": "r²SCAN+U (U = 3 eV on Cu and 2.4 eV on Ni)", "program": "our DFT code", "known_error": "On oxides, oxysalts and halides of mono- and divalent Cu in our tests, each left out of the fit of its elements' energies, it missed measured formation enthalpies by 0.02 eV per atom on average. Its competing phases and elements may have used any of our builds. Put on one zero, their energies agreed within 0.13 meV per atom in nine of ten, but about one magnetic run in fifty ended in another state."}, "notes": ["A learned potential took the relaxation's first steps, and DFT finished it. No distortion of lower symmetry was looked for, except any that an order of spins or orbitals brings, so the crystal may be unstable against one.", "The values with spin–orbit coupling rest on a further run, with no atom moved and the spins started along c. All the others leave it out. In our tests on six compounds, our DFT code and VASP differed by 0.01 eV per atom on average in the coupling's effect on the formation energy.", "The hull is built from a list of measured and predicted phases of these elements, in the same method. Most of those were relaxed by a learned potential and then loosely by DFT, which in a few left the potential's cell as it was.", "The energies of the metals with a U, and of O₂, F₂ and Cl₂, each have a shift that is fitted to measured formation enthalpies.", "A label such as O1 counts that element's sites, in the structure's order.", "The formation energy is relative to Cu's fitted energy, Ni's fitted energy, fcc Pt and O₂'s fitted energy.", "Our list of phases has no other structure of this formula, so none was compared.", "Its gap is called direct or indirect in the zone of the magnetic cell, which is twice as large as the crystal's primitive cell and folds its bands.", "In our tests on ten oxides and oxychlorides of divalent Cu, the gap in r²SCAN with a U missed measured ones by 0.4 eV on average, and was from 1.0 too narrow to 0.4 too wide.", "r²SCAN+U can choose the wrong magnetic order, or give one to a crystal that really has none.", "Where Cu is beyond divalent, the gap and the moments can be false: r²SCAN with a U gave both to LaCuO₃, whose films are paramagnetic metals (Wang et al., arXiv:2504.07369, 2025)."], "caution": "Some of these results are doubtful; see the notes after them.", "values": {"formation_energy_eV_per_atom": -0.81, "energy_above_hull_meV_per_atom": 33, "band_gap_eV": 0.9, "gap_is_direct": false, "least_direct_gap_eV": 1.19, "density_g_per_cm3": 9.59, "volume_Å3_per_atom": 10.54, "magnetic_order": "antiferromagnetic", "kind_of_order_is_decided_in_this_method": true, "net_moment_μB_per_formula_unit": 0.0, "formation_energy_with_spin_orbit_eV_per_atom": -0.826, "band_gap_with_spin_orbit_eV": 0.9, "dimensions_of_bonding": 3, "is_polar": false, "nearest_neighbours_Å": {"Ni–O": 1.83, "Pt–O": 2.0, "Cu–O": 2.08}, "neighbours": {"Cu": "8 O (4 at 2.08 and 4 at 2.46 Å) [distorted CuO₈ cube]", "Ni": "4 O at 1.83 Å [NiO₄ square, angles 85 to 95°]", "Pt": "6 O (4 at 2.00 and 2 at 2.03 Å) [PtO₆ octahedron, angles 78 to 102°]", "O1": "2 Pt at 2.03 Å and 2 Cu at 2.08 Å", "O2": "1 Ni at 1.83 Å, 2 Pt at 2.00 Å and 1 Cu at 2.46 Å"}, "shortest_distances_of_other_pairs_Å": {"Cu–Cu": 3.11, "Ni–Ni": 3.11, "Pt–Pt": 3.11, "Cu–Pt": 3.37, "Ni–Pt": 3.37, "Cu–Ni": 3.48}, "lowest_mixture_of_other_formulas": [{"formula": "PtO2", "space_group": "Pnnm", "share_of_atoms": 0.6, "formation_energy_eV_per_atom": -0.724, "structure_is_from": "the Materials Project"}, {"formula": "CuO", "space_group": "C2/c", "share_of_atoms": 0.2, "formation_energy_eV_per_atom": -0.813, "structure_is_from": "the Materials Project"}, {"formula": "NiO", "space_group": "Fm-3m", "share_of_atoms": 0.2, "formation_energy_eV_per_atom": -1.234, "structure_is_from": "the Materials Project"}], "energy_above_that_mixture_meV_per_atom": 33}, "structure": {"cell": {"a": 6.958, "b": 9.726, "c": 3.115}, "sites": [["Cu", "2a", 0, 0, 0], ["Ni", "2b", 0.5, 0, 0], ["Pt", "4f", 0.25, 0.25, 0.5], ["O", "4j", 0, 0.1416, 0.5], ["O", "8p", 0.1939, 0.3732, 0]], "relaxed_in": "r²SCAN+U (U = 3 eV on Cu and 2.4 eV on Ni)", "before_relaxation": {"source": "a calculated one from the Open Quantum Materials Database", "space_group": "Cmmm", "cell": {"a": 6.963, "b": 9.752, "c": 3.121}, "sites": [["Cu", "2a", 0, 0, 0], ["Ni", "2b", 0.5, 0, 0], ["Pt", "4f", 0.25, 0.25, 0.5], ["O", "4j", 0, 0.1414, 0.5], ["O", "8p", 0.1958, 0.3751, 0]]}}, "notes_on_the_results": {"notes": ["Through its 8 O, Cu shares edges with 2 Cu, 2 Ni and 8 Pt. Through its 4 O, Ni shares edges with 2 Cu, and corners with 8 Pt. Through its 6 O, Pt shares edges with 4 Cu and 2 Pt, and corners with 4 Ni and 2 Pt (Pt–O–Pt 118°).", "Occupations of the d shells' natural orbitals, out of 1 for each spin, with U = 3 eV on Cu and 2.4 eV on Ni: Cu, majority 1.00 × 3, 0.99 × 2 and minority 1.00 × 3, 0.99, 0.33; Ni, 0.99, 0.98, 0.97, 0.93, 0.38 in both spins.", "The electrons with a U may settle in several states, and this is the lowest that a search found in this cell."]}, "run_times": {"relaxation_and_ground_state": ["The learned potential PET-OMat, first guess at the structure, which DFT may not use (10 atoms): 10 s on 4 vCPUs (AMD EPYC).", "Our DFT code, r²SCAN+U single point, 22 runs: from 8 s (10 atoms, 120 k-points, light settings) to 1.9 min (10 atoms, 384 k-points, spin-polarised) on 4 vCPUs (AMD EPYC), summing to 11 min.", "Our DFT code, r²SCAN+U single point, 3 runs (spin-polarised): from 33 s (20 atoms, 192 k-points) to 40 s (40 atoms, 30 k-points, light settings) on 16 vCPUs (AMD EPYC), summing to 1.9 min.", "Our DFT code, r²SCAN+U search for the lowest filling of the orbitals, 2 runs (spin-polarised, light settings): 31 s (20 atoms, 16 k-points) and 59 s (10 atoms, 45 k-points) on 4 vCPUs (AMD EPYC).", "Our DFT code, r²SCAN+U relaxation, 2 runs (spin-polarised): 21 s (10 atoms, 168 k-points, 6 steps) and 50 s (20 atoms, 192 k-points, 5 steps) on 16 vCPUs (AMD EPYC).", "Our DFT code, r²SCAN+U single point with band energies, 3 runs (20 atoms, spin-polarised): from 12 s (72 k-points, bands at 11 k-points) to 24 s (192 k-points, bands at 103 k-points) on 16 vCPUs (AMD EPYC), summing to 56 s.", "Our DFT code, r²SCAN+U+SOC single point with band energies (20 atoms, 72 k-points, bands at 11 k-points): 31 s on 16 vCPUs (AMD EPYC).", "Together these used 2.0 vCPU-hours."]}}